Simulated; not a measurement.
{"formula": "LiBa3Ru2O9", "space_group": "Cmcm", "property": "magnetic ground state among collinear orders", "method": {"name": "r²SCAN", "program": "dft", "known_error": "On insulators without a U in our tests, it told rightly whether a magnet has a net moment or is an antiferromagnet in 124 of 135, missed measured ordered moments by 0.4 μB on average, and gave an order to 9 of 22 that really have none. Its competing phases and elements may have used any of our builds. Put on one zero, their energies agreed within 0.13 meV per atom in nine of ten, but about one magnetic run in fifty ended in another state."}, "notes": ["The moments are spins alone, and a site's is that within a sphere whose radius is about 0.4 of its atom's shortest bond. That holds only a third to three quarters of a 4d or 5d ion's spin.", "A label such as O2 counts that element's sites, in the structure's order."], "caution": "Some of these results are doubtful; see the notes after them.", "structure": {"cell": {"a": 5.774, "b": 10.067, "c": 14.117}, "sites": [["Li", "4a", 0, 0, 0], ["Ba", "4c", 0, 0.0129, 0.25], ["Ba", "8f", 0, 0.325, 0.5905], ["Ru", "8f", 0, 0.3452, 0.1514], ["O", "4c", 0, 0.4952, 0.25], ["O", "8f", 0, 0.1854, 0.083], ["O", "8g", 0.2212, 0.2692, 0.25], ["O", "16h", 0.2418, 0.4207, 0.0856]], "relaxed_in": "r²SCAN", "starting_structure": "a measured one from the Crystallography Open Database"}, "values": {"magnetic_order": "antiferromagnetic", "kind_of_order_is_decided_in_this_method": false, "net_moment_μB_per_formula_unit": 0.0, "site_moments_μB": {"Ru": [1.13, -1.13], "O2": [0.23, -0.23], "O4": [0.13, -0.13]}, "list_of_orders": [{"order": "spins opposed in none of the Ru–Ru pairs at 2.78 Å and all at 5.46 Å", "energy_meV_per_magnetic_atom": -26}, {"order": "spins opposed in none of the Ru–Ru pairs at 2.78 Å and 2/3 at 5.46 Å", "energy_meV_per_magnetic_atom": -11.2}, {"order": "parallel spins", "energy_meV_per_magnetic_atom": 0}, {"order": "the ground state's order (spins opposed in all of the Ru–Ru pairs at 2.78 Å and 2/3 at 5.46 Å)", "energy_meV_per_magnetic_atom": 3.7}]}, "ground_state": {"method": "r²SCAN", "program": "dft", "energy_above_hull_meV_per_atom": 0}, "notes_on_the_results": {"notes": ["By their coarse meshes of k-points, the list's energies can be several meV off.", "The crystal's relaxation began in space group P6_3/mmc with 30 atoms in the primitive cell, and didn't keep that symmetry.", "The magnetic order is undecided, since the states that were compared may fill their orbitals differently. The values are for the one that ends lowest. Spins are opposed in all of the Ru–Ru pairs at 2.78 Å. The spins form alternating (011) layers, 0.9 to 1.6 Å apart. In the usual hexagonal axes of the undistorted crystal, they are (102) layers.", "This is the lowest state found from 14 collinear starts. The list's distances and energies, per Ru, are from rougher runs with fewer k-points, on the structure relaxed from parallel spins. With the two compared states relaxed and with the full k-points, this state lies 27 meV per Ru below parallel spins. The order that is lowest in the list ends 1.0 meV per Ru above this one. The list leaves out further states, from +5.5 up.", "This order ends lower than in the list, after a relaxation that shifts atoms by up to 0.13 Å.", "This order drops a symmetry axis through the Ru ions, whose partly filled d level can then take a filling of its orbitals that parallel spins may have missed. So its difference from parallel spins may not be a coupling of the spins, and the order is in doubt.", "Without a U, the gap in r²SCAN of a compound with moments on an open d shell can be several times too narrow.", "The ground state leaves out spin–orbit coupling, which is strong on Ru, and can change or remove the moments, and with them the order and any gap."]}}